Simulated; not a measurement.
{"step": "Ti(CH3CH(CH3)OH)(CH3CH(CH3)O)N* → Ti(CH3CH(CH3)O)N* + CH3CH(CH3)OH*", "face": "TiN(100)", "about": "Part of a network of reactions for the thermal atomic layer deposition of TiN on itself. The slab was cut from the crystal at rev-vdW-DF2's lattice (a = 4.230 Å), and is 6.4 Å thick, with its lowest 50% of atoms held and N and Ti outermost. In rev-vdW-DF2 it had the lowest surface energy of 6 endings with the film's own formula, of 6 low-index faces that aren't polar, each in its smallest cell. In rev-vdW-DF2's tests of this slab with Cl, CO and an adatom, a finer k-mesh than the energies' moved an energy of adsorption by up to 0.03 eV (1.4%), a wider cell (where the site was the same) by 0.010 eV (0.5%), and more held layers by 0.12 eV (6.2%), where the percentages are of those energies' mean size. Its low work function can bring the program's warning of density in the vacuum, but 7.5 Å more vacuum moved the energies of NH₃, NH₂ and Br by under 0.001 eV (0.1% of their binding). Vibrations are taken on a rigid slab, so by the reduced mass the stretch of a bond to one of its N, other than H's, can be a quarter or more too low.", "method": "Plane-wave PAW DFT in our DFT code. rev-vdW-DF2 made the structures and vibrations, from starts that learned potentials proposed, and r²SCAN+rVV10, optB88-vdW and RPBE are single points on those structures. optB88-vdW is close kin to rev-vdW-DF2, so their agreement shows little, and RPBE has no dispersion, so it binds large fragments too weakly. A star marks what is adsorbed. Each fragment is alone in its cell on a clean face, where a film that grows is crowded and rough. Energies are electronic, with no zero-point energy unless they say so. The slab is Ti60N60, with its lowest 60 atoms held, in a cell of 1.34 nm² by 25 Å, with a dipole correction. Its k-mesh is 2×2 shifted for structures and 2×2 shifted for energies, which are extrapolated from a Gaussian smearing of 0.2 eV. Each energy had a search for lower electronic states. rev-vdW-DF2's also tested for a magnet, and the other methods have spin only where it found one. Wavenumbers are with the slab held still, so by the reduced mass the stretch of a bond to one of its atoms is too low, by up to about half where that atom is much the lighter. Reactants and products are each at their lowest found, and apart, from runs that aren't among those timed here. Atoms count as bonded within 1.22 times the sum of their covalent radii plus 0.1 Å, and hollows of different stacking aren't told apart.", "search": "The learned potential PET-MAD began 36 scans and 80 guesses with the bonds half made, and refined the lowest, which it also tried at 24 other places. Another learned potential climbed from 32 copies of the lowest tops. DFT tried 4 of the lowest paths, and a lower one may exist. Moves between sites and conformers are taken to be faster than the step. One calculator jumped between all these structures, which is the likely cause of any warning on its trajectory's energy.", "known_errors": ["Against 15 barriers of small molecules on Ru, Rh, Ir and NiAl, derived from measurements (three are those of functionals that match molecular beams, one of them RPBE), the mean absolute error was 0.41 eV (46% of the mean size) in rev-vdW-DF2, 0.50 (55%) in r²SCAN+rVV10, 0.35 (39%) in optB88-vdW and 0.16 (18%) in RPBE. On average rev-vdW-DF2 put the 7 from the gas 0.56 eV (77%) too low, the 5 splittings on the surface 0.29 eV (31%) too low and the 3 recombinations 0.28 eV (22%) too high. In rev-vdW-DF2, 29 differences between them of over 0.2 eV (0.87 on average) were 58% off, and 86% had the right sign. So rev-vdW-DF2 missed our pass mark (0.2 eV and 25%, with differences under 50% off and 85% right in sign). RPBE met it. Trends between faces are barely tested. No measured case had a halogen, a precursor or a large ligand, or was on Mo or a silicide.", "In all 26 whole reactions that were checked against tabulated enthalpies (of metal halides, carbonyls and RuO₄), all four methods put the way from the gaseous precursor to the film too far uphill, by a mean 1.6 to 1.9 eV a molecule (47% to 57% of the mean size). Their spread doesn't show this error, and how it's shared among the steps is unknown.", "A random 162 steps were searched again on PET-MAD alone, about three times as hard and from another seed. In rev-vdW-DF2 its top was over 0.1 eV lower (about 14% of a typical barrier) in 24, and that much higher in 11. Only 10 of the lower ones were converged saddles that lead to the products, and those were at most 0.5 eV lower.", "As a test of the program alone, VASP made r²SCAN+rVV10 single points on the same structures for 1099 steps of smaller fragments without spin. Its barriers differed from our DFT code's by a mean 0.004 eV (0.6% of their mean size), and by at most 0.03."], "outcome": "The top is a saddle that was converged on DFT's forces, with a negative curvature along its mode. DFT relaxations from its two sides gave the structures before and after it. Those could stop at 0.05 eV/Å, so either may be a shelf and no true minimum.", "top_above_the_reactants_eV": {"rev-vdW-DF2": 0.75, "r²SCAN+rVV10": 0.67, "optB88-vdW": 0.68, "RPBE": 0.79, "range": "0.12 eV, 17% of their mean size (0.08 eV without RPBE)"}, "reaction_energy_eV": {"rev-vdW-DF2": 0.83, "r²SCAN+rVV10": 0.73, "optB88-vdW": 0.79, "RPBE": 0.66, "range": "0.17 eV, 23% of their mean size (0.10 eV without RPBE)", "signs": "agree"}, "rates": {"about": "By transition-state theory, at kT/h over the highest in free energy of the top and the two sides, with no tunnelling, diffusion or count of equivalent paths. Where two fragments meet, a constant is per site, and is to be multiplied by both coverages. The adsorbate's atoms vibrate harmonically on a rigid slab, with imaginary modes and those under 50 cm⁻¹ raised to that, which understates the entropy of what is loosely bound.", "°C": [200, 300, 400], "forward": {"rev-vdW-DF2_zero_point_change_to_the_top_eV": -0.01, "rev-vdW-DF2_prefactor_over_the_top_at_300_°C_per_s": "2.4e+12", "log10_rate_constant_per_s": {"rev-vdW-DF2": [4.4, 5.8, 6.8], "r²SCAN+rVV10": [5.3, 6.5, 7.4], "optB88-vdW": [4.8, 6.4, 7.4], "RPBE": [4.0, 5.5, 6.5], "range": [1.3, 1.0, 0.9], "range_without_RPBE": [0.9, 0.7, 0.6]}}, "backward": {"rev-vdW-DF2_zero_point_change_to_the_top_eV": -0.02, "rev-vdW-DF2_prefactor_over_the_top_at_300_°C_per_s": "9.8e+11", "log10_rate_constant_per_s": {"rev-vdW-DF2": [13.0, 12.8, 12.7], "r²SCAN+rVV10": [12.9, 12.7, 12.6], "optB88-vdW": [13.0, 13.1, 13.0], "RPBE": [10.8, 11.0, 11.2], "range": [2.2, 2.1, 1.8], "range_without_RPBE": [0.1, 0.4, 0.4]}}}, "in_rev-vdW-DF2": {"apart": {"Ti(CH3CH(CH3)OH)(CH3CH(CH3)O)N*": "Ti to 1 N and 4 Ti; O to 1 Ti; N to 1 Ti", "Ti(CH3CH(CH3)O)N*": "Ti to 1 N and 4 Ti; O to 1 Ti; N to 1 Ti", "CH3CH(CH3)OH*": "O to 1 Ti"}, "along_the_path": {"before": {"eV_against_the_top_on_the_structures_mesh": -0.16, "parting_Ti1–O12_Å": 2.51, "bonded": "Ti to 1 N and 4 Ti; O to 1 Ti (×2); N to 1 Ti"}, "top": {"eV_against_the_top_on_the_structures_mesh": 0.0, "parting_Ti1–O12_Å": 3.46, "bonded": "Ti to 1 N and 4 Ti; O to 1 Ti; N to 1 Ti"}, "after": {"eV_against_the_top_on_the_structures_mesh": -0.17, "parting_Ti1–O12_Å": 4.14, "bonded": "Ti to 1 N and 4 Ti; O to 1 Ti (×2); N to 1 Ti"}}, "at_the_top": {"bonds_to_the_slab_Å": {"Ti1–N(s)": [1.9], "Ti1–Ti(s)": [2.76, 2.82, 2.91, 3.15], "O24–Ti(s)": [2.23], "N25–Ti(s)": [1.85]}, "own_bonds_Å": {"C2–C6": 1.52, "C6–C8": 1.52, "C6–O12": 1.44, "C14–C18": 1.53, "C18–C20": 1.53, "Ti1–O24": 1.96, "C18–O24": 1.43, "Ti1–N25": 1.83}, "bader_charge_e": -0.71, "bader_charges_e": {"Ti1": 1.42, "C2": 0.03, "C6": 0.49, "C8": 0.02, "O12": -1.14, "C14": 0.02, "C18": 0.54, "C20": 0.02, "O24": -1.21, "N25": -1.35}, "work_function_eV": {"clean": 3.18, "with_it": 3.03}, "d_band_centre_of_the_bonded_atoms_when_clean_eV": 0.79, "largest_move_of_a_slab_atom_Å": 0.44, "wavenumbers_cm-1": "38i 35 53 62 67 81 87 115 124 141 156 176 196 235 242 248 273 282 291 349 364 417 428 446 487 542 563 702 801 811 823 890 902 903 914 933 951 1096 1098 1107 1111 1146 1150 1274 1309 1312 1322 1325 1342 1344 1360 1396 1413 1425 1429 1434 1438 1448 1453 1455 2850 2860 2896 2916 2925 2930 2937 2977 2990 2993 3003 3013 3013 3015 3017", "structure_Å": "Ti1 0.00 0.00 1.88; C2 2.39 4.38 3.39; H3 2.82 4.55 4.38; H4 3.13 3.86 2.77; H5 2.18 5.36 2.92; C6 1.11 3.57 3.50; H7 1.34 2.57 3.90; C8 0.06 4.25 4.38; H9 0.43 4.35 5.41; H10 -0.17 5.25 3.99; H11 -0.86 3.65 4.39; O12 0.57 3.41 2.17; H13 -0.22 2.78 2.22; C14 4.03 -0.31 3.06; H15 4.61 -0.78 2.24; H16 3.86 0.75 2.83; H17 4.65 -0.39 3.97; C18 2.70 -1.05 3.24; H19 2.25 -0.68 4.19; C20 2.90 -2.56 3.37; H21 3.52 -2.80 4.25; H22 3.41 -2.95 2.48; H23 1.93 -3.07 3.47; O24 1.78 -0.77 2.19; N25 -1.30 1.28 2.07; Ti(s) -1.79 1.36 0.28; Ti(s) 1.21 2.13 -0.10; Ti(s) -1.08 -1.69 -0.09; Ti(s) 2.00 -0.93 -0.02; N(s) 0.09 0.19 -0.01"}}, "notes": ["Whatever has over nine atoms other than H is in a wider cell than the rest. Each energy is taken against its own cell's clean slab.", "In rev-vdW-DF2, r²SCAN+rVV10, optB88-vdW the top lies below the reactants or the products, so the barrier is only the rise to the higher of those."], "notes_on_the_results": {"doubts": ["The minimum just after the top lies 0.24 eV below the products apart, so the way back from there is that much higher."]}, "run_times": ["a search for a fragment's poses with the learned potential PET-MAD (145 atoms): 1,586 s on 16 vCPUs (Intel Xeon).", "a search for a step's saddles with the learned potential PET-MAD (145 atoms): 5,814 s on 16 vCPUs (Intel Xeon).", "rev-vdW-DF2 search for a saddle and its ends in our DFT code, with the learned potential PET-MAD choosing the steps, 2 runs (145 atoms): 1,107 to 1,513 s each on 16 vCPUs (AMD EPYC).", "rev-vdW-DF2 relaxation of a slab in our DFT code (120 atoms): 53 s on 16 vCPUs (AMD EPYC).", "rev-vdW-DF2 single point on a slab in our DFT code, with a search for lower electronic states, 3 runs (120 to 145 atoms): 85 to 949 s each on 16 vCPUs (AMD EPYC, Intel Xeon).", "r²SCAN+rVV10 single point on a slab in our DFT code, with a search for lower electronic states, 2 runs (120 to 145 atoms): 297 to 397 s each on 16 vCPUs (AMD EPYC, Intel Xeon).", "optB88-vdW single point on a slab in our DFT code, with a search for lower electronic states, 2 runs (120 to 145 atoms): 63 to 188 s each on 16 vCPUs (AMD EPYC, Intel Xeon).", "RPBE single point on a slab in our DFT code, with a search for lower electronic states, 2 runs (120 to 145 atoms): 45 to 62 s each on 16 vCPUs (AMD EPYC, Intel Xeon).", "searches for saddles and their ends with a learned potential, and not DFT (145 atoms): 40 s on one shared H100.", "rev-vdW-DF2 force constants of an adsorbate by finite differences in our DFT code, 5 runs (145 atoms): 621 to 1,037 s each on 16 vCPUs (AMD EPYC)."]}